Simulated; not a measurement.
{"formula": "MnPu2N2Te2", "space_group": "C2/m", "property": "electric field gradients and quadrupole couplings", "method": {"name": "r²SCAN", "program": "dft", "known_error": "In our tests on 74 crystals, none a known magnet or with a U, 83 quadrupole couplings lay typically 10% from the measured ones, but small ones can be far off, and in four salts with nearly degenerate d orbitals Fe's Mössbauer splittings were mostly 1.6 to 3 times too large."}, "notes": ["The gradients are for atoms at rest. Vzz is the tensor's principal value of largest size. A coupling is the size of eQVzz/h, for the isotope's tabulated quadrupole moment Q (Stone, IAEA, INDC(NDS)-0833, 2021).", "Spin–orbit coupling is left out, which can move the gradients at and beside Pu and Te. In our tests it moved some heavy elements' by next to nothing, and Bi's in Bi₂Se₃ by over half.", "The gradients are those of the magnetic state, whose order, uneven filling of the orbitals or slight distortion can give a site a gradient or an asymmetry that the structure's symmetry forbids. Where it makes a site's atoms differ, the largest is given. An NQR line leaves out the hyperfine field of that order, which would split it.", "The remaining notes are on the crystal's structure and ground state.", "A partly filled 5f shell has several states in r²SCAN, and a calculation can end in one that is up to 0.1 eV per atom above the lowest, with another gap and another ranking of the magnetic orders. In our tests, r²SCAN's volumes for metals with moments on plutonium ran from 6% too small to 10% too large.", "The ground state's moments on plutonium are the spins alone, without the orbital moments that spin–orbit coupling brings. The real moments on plutonium, and their order, may be quite different, and in many such metals they vanish.", "DFT can miss strong correlation in the 5f bands of plutonium, so the real states at the Fermi level may be quite different.", "r²SCAN can give a metal moments that are too large, or that the real one lacks, and can choose the wrong order."], "caution": "Some of these results are doubtful; see the notes after them.", "structure": {"cell": {"a": 11.431, "b": 3.899, "c": 7.612, "beta": 122.35}, "sites": [["Mn", "2a", 0, 0, 0], ["Pu", "4i", 0.1931, 0, 0.7771], ["N", "4i", 0.1926, 0, 0.0695], ["Te", "4i", 0.4295, 0, 0.6631]], "relaxed_in": "r²SCAN", "starting_structure": "a calculated one from the Alexandria database"}, "values": {"sites": {"Mn": {"Vzz_1e21_V_per_m2": -12.3, "asymmetry": 0.12, "Vzz_axis": "towards a neighbouring N", "isotope": "55Mn", "quadrupole_coupling_size_MHz": 98.3, "highest_NQR_line_MHz": 29.4}, "Pu": {"Vzz_1e21_V_per_m2": null}, "N": {"Vzz_1e21_V_per_m2": 2.07, "asymmetry": 0.27, "isotope": "14N", "quadrupole_coupling_size_MHz": 1.02, "highest_NQR_line_MHz": 0.838}, "Te": {"Vzz_1e21_V_per_m2": -10.9, "asymmetry": 0.6}}}, "ground_state": {"method": "r²SCAN", "program": "dft", "energy_above_hull_meV_per_atom": 0, "magnetic_order": "ferromagnetic"}, "notes_on_the_results": {"notes": ["In 10²¹ V/m², Vzz comes out as +28.9 (asymmetry 0.84) at Pu. That isn't given as a value, since the f shell may be partly filled, and this calculation can't be relied on for which of its orbitals are filled.", "By Löwdin's projections, Mn's d orbitals hold 5.34 electrons, and dxy + dx²−y² − (dxz + dyz)/2 − dz² is +0.03, with z along the axis of Vzz. These counts move charge from anions to cations, so they compare only between sites with like neighbours, and to about 0.03 electron. A positive imbalance makes Vzz more positive, but uneven p orbitals, which aren't counted, often outweigh it.", "At N and Te, a coarser mesh of k-points may change the gradient by up to a quarter, or by 0.04 × 10²¹ V/m² where it is small.", "Where the asymmetry is near 1, Vzz's sign and axis say little."]}, "run_times": {"this_property": ["r²SCAN single point with electric field gradients, 2 runs (7 atoms, spin-polarised): 2.5 min (1,536 k-points) and 6.3 min (3,267 k-points) on 16 vCPUs (Intel Xeon).", "r²SCAN single point (7 atoms, 675 k-points, spin-polarised): 30 s on 16 vCPUs (AMD EPYC).", "Together these used 2.5 vCPU-hours."]}}